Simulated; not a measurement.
{"formula": "Sr6AgN", "space_group": "C2/m", "property": "orbital make-up of the electronic states", "method": {"name": "r²SCAN+rVV10, with Löwdin's projections of the states", "program": "our DFT code", "known_error": "In our tests on 61 crystals, our DFT code and VASP agreed within 0.05 eV on a centre and 1 point on a share nine times in ten, but another choice of orbitals often changes a share by 10 to 60% of itself, and typically moves a centre by 0.1 eV, or by 0.3 for an early metal's d and 0.7 for a metal's p."}, "notes": ["Our DFT code projects the states on free atoms' orbitals, made orthogonal by Löwdin's method, and our own script averages over energy, so counts and shares are approximate."], "caution": "The crystal's structure or ground state is in some doubt; see the notes after the results.", "structure": {"cell": {"a": 7.521, "b": 12.272, "c": 7.084, "beta": 105.81}, "sites": [["Sr", "4i", 0.2497, 0, 0.6933], ["Sr", "8j", 0.1845, 0.348, 0.7381], ["Ag", "2a", 0, 0, 0], ["N", "2d", 0, 0.5, 0.5]], "relaxed_in": "r²SCAN+rVV10", "starting_structure": "a calculated one from the Alexandria database"}, "values": {"filled_shells": null, "shares_at_the_fermi_level_percent": null}, "ground_state": {"method": "r²SCAN+rVV10", "program": "our DFT code", "energy_above_hull_meV_per_atom": 65, "magnetic_order": "ferromagnetic", "kind_of_order_is_decided_in_this_method": false}, "notes_on_the_results": {"notes": ["A run for this analysis departs from the ground state's: a moment differs by 0.63 μB. So one of the two isn't converged, or they are in different states. For that reason its figures, which follow, don't count as the crystal's values. Filled states per atom, of the shells that this analysis covers, with their centre, and in brackets their mean energies around the 10% and the 90% mark: Ag 4d, 9.9 electrons at −5.10 eV (−5.20 to −4.99); N 2p, 4.9 electrons at −2.36 eV (−2.68 to −1.25). Energies are from the Fermi level, and states are counted down to −12 eV. A shell may have gaps between its marks, and a little weight in a distant band can pull either one far out.", "A run for this analysis departs from the ground state's: a moment differs by 0.63 μB. So one of the two isn't converged, or they are in different states. For that reason its figures, which follow, don't count as the crystal's values. States at the Fermi level, per eV and per atom of each element: Sr 4d 0.572, Ag 4d 0.013 and N 2p 0.161. So the states there are 71% Sr 4d, 3% N 2p and 25% in other orbitals. The d shell of Sr is wide enough to take in part of its neighbours' states, so its share can be too high. All the states, of both spins, per eV and atom: 0.604 at the Fermi level. Below it they average 0.729 over 0.3 eV and 0.544 over 1.5 eV, and above it 0.787 and 1.005. Within 1.5 eV of the Fermi level, and averaged over about 0.1 eV, that density is highest (1.51) at +0.90 eV. It is lowest (0.31) at −1.30 eV.", "The remaining notes are on the crystal's structure and ground state.", "The magnetic order is undecided, since no order with opposed spins was tried. DFT often gives a metal weak moments that the real one lacks, so this one's may not be real."]}, "run_times": {"this_property": ["Our DFT code, r²SCAN+rVV10 single point with density of states, 8 runs (8 atoms, 1,210-point k-mesh for the density of states, spin-polarised): from 1.7 min (180 k-points) to 6.4 min (648 k-points) on 16 vCPUs, summing to 29 min.", "Of these, the runs added for the analysis of the shells (methods run: r²SCAN+rVV10) used 3.3 vCPU-hours.", "Of these, the runs added for the analysis of the Fermi level (methods run: r²SCAN+rVV10) used 4.5 vCPU-hours.", "A calculation may also rest on runs that weren't added for it."]}}